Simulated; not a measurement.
{"formula": "MnPS3", "space_group": "C2/m", "property": "a magnetic insulator's quasiparticle gap, and each spin's band edges", "method": {"name": "spin-polarised G₀W₀, starting from the crystal as relaxed in r²SCAN+rVV10", "program": "VASP 6.6.1; our DFT code", "settings": {"start": "r²SCAN"}, "as_run": ["G₀W₀ from r²SCAN, by VASP, on its structure and magnetic order from r²SCAN+rVV10, with the screening's full dependence on frequency and without spin–orbit coupling or phonons.", "The shifts are those of like states in self-consistent r²SCAN+U, at the edges' k-points and others near them in energy. That run has a U of 4 eV, starts from the collinear filling of the d orbitals, and tries no other."], "by_quantity": ["band gap, least direct gap: G₀W₀ from r²SCAN", "band gap: G₀W₀ from r²SCAN with spin–orbit coupling"], "spin_orbit_shift_from": {"band gap": "r²SCAN+U"}, "in_general": "One step of many-body perturbation theory corrects each spin's band edges, in the ground state's magnetic order. Multiplets and phonons are left out, as is spin–orbit coupling unless named. Against 15 magnets' measured, mostly optical gaps, G₀W₀ from r²SCAN missed by 0.35 eV on average. From HSE06 it was near for Mn²⁺, and otherwise 0.8–1.8 eV too wide. In one more, nearly gapless in r²SCAN, both were far too narrow. VASP calculates every self-energy. Our own scripts extrapolate its results in mesh and basis, carry the basis's effect from state to state by a fit, interpolate between k-points, and add spin–orbit shifts from r²SCAN+U, or else PBEsol+U.", "caveats": ["In tests on several magnets, a second GW code with other pseudopotentials gave gaps up to 0.6 eV wider or narrower, which the stated numerical error doesn't cover."]}, "structure": {"cell": {"a": 6.03, "b": 10.45, "c": 6.781, "beta": 107.02}, "sites": [["Mn", "4g", 0, 0.1673, 0], ["P", "4i", 0.4438, 0, 0.8305], ["S", "4i", 0.2558, 0, 0.248], ["S", "8j", 0.2449, 0.3373, 0.2497]], "relaxed_in": "r²SCAN+rVV10", "starting_structure": "a calculated one from the Materials Project"}, "values": {"band_gap_by_G₀W₀_from_r²SCAN_in_eV": 3.12, "least_direct_gap_within_one_spin_by_G₀W₀_from_r²SCAN_in_eV": 3.19, "splitting_of_the_conduction_edge_between_the_spins_by_G₀W₀_from_r²SCAN_in_eV": 0, "splitting_of_the_valence_edge_between_the_spins_by_G₀W₀_from_r²SCAN_in_eV": 0, "edges_in_opposite_spins_by_G₀W₀_from_r²SCAN": false, "band_gap_of_the_r²SCAN_run_from_which_G₀W₀_starts_in_eV": 1.87, "margin_from_the_conduction_edge_up_to_the_lowest_empty_d_level_by_G₀W₀_from_r²SCAN_in_eV": 0, "band_gap_by_G₀W₀_from_r²SCAN_with_spin–orbit_coupling_in_eV": 3.12, "splitting_of_the_conduction_edge_between_the_spins_by_G₀W₀_from_r²SCAN_with_spin–orbit_coupling_in_eV": 0, "margin_from_the_conduction_edge_up_to_the_lowest_empty_d_level_by_G₀W₀_from_r²SCAN_with_spin–orbit_coupling_in_eV": 0}, "notes_on_the_results": {"notes": ["G₀W₀ from r²SCAN, by VASP, on its structure and magnetic order from r²SCAN+rVV10, with the screening's full dependence on frequency and without spin–orbit coupling or phonons.", "Band gap by G₀W₀: 3.12 eV, indirect, from a point near k = (0.4, 1, −0.31) to a point near k = (0.65, 0, −0.45). At their nearest, the two edges' k-points lie 0.25 Å⁻¹ apart. The least direct gap is 3.19 eV, at a point near k = (0.34, 1, −0.34). Here k is in the reciprocal axes of the conventional cell.", "By their charge within the atoms' spheres, at the nearest k-points that were calculated, the states at the top are 35% S p and 31% Mn d, and those at the bottom 39% Mn d. In these runs r²SCAN's own gap is 1.87 eV. The electrons' permittivity ε∞, in the RPA on r²SCAN's orbitals, is 5.3 on the finest mesh, and 5.6 on the one before. The quasiparticles' weights Z are 0.75 at the top and 0.74 at the bottom.", "Convergence: meshes of 3, 8 and 18 k-points, with the screening and the empty bands cut off at 100 eV, put the two edge states 3.24 eV apart. Extrapolating the mesh changes that by 0.00 eV, and extrapolating the basis by −0.11 eV. These steps are numerical, and only their sum is G₀W₀'s gap. The basis's effect was found on a coarse mesh, with cutoffs of up to 390 eV, and carried to these states by a fit on their orbitals. The gap's numerical error is about ±0.08 eV, mostly from the basis.", "With spin–orbit coupling and the spins along c, the gap is 3.12 eV. The shifts are those of like states in self-consistent r²SCAN+U, at the edges' k-points and others near them in energy. That run has a U of 4 eV, starts from the collinear filling of the d orbitals, and tries no other."], "on_the_method": {"caveats": ["The gap's numerical error is about ±0.08 eV, mostly from the basis."], "uncertainty_of_the_calculation": {"band gap": "0.08 eV"}}}, "run_times": {"this_calculation": ["Our DFT code, r²SCAN+rVV10 single point with band energies (10 atoms, 180 k-points, bands at 7 k-points, spin-polarised): 12 s on 16 vCPUs (Intel Xeon)."]}}